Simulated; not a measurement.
{"formula": "Sc4CuGaO", "space_group": "Cmcm", "property": "Bader charges", "method": {"name": "r²SCAN, with Bader's analysis of the density", "program": "our DFT code", "known_error": "In our tests on over 100 crystals, our DFT code's and VASP's mean charges of an element differed by 0.01 e in the median, and by about 0.3 e at most, in perchlorates, where our DFT code's match a calculation with all the electrons."}, "notes": ["A Bader charge is not an oxidation state: in a salt it's usually smaller, and in an alloy it also counts how the atoms share the space.", "Our own script averages the atoms' charges, and gives any maximum of the density on a bond between two like atoms of a non-metal or metalloid to those atoms.", "Electrons between the atoms, as in an electride, count as an atom's unless the density has a maximum there.", "The remaining notes are on the crystal's structure and ground state.", "r²SCAN binds monovalent Cu in oxides too weakly against divalent Cu and the metal, by about 0.1 eV for each Cu atom in our test against measurement. So it makes Cu₂O unstable against CuO and Cu, though the real one is stable.", "r²SCAN puts Cu's and Ag's filled d levels too high, so such a compound's gap is typically 0.6 to 1.1 eV too narrow, and can close."], "values": {"mean_charges_e": {"Sc": 1.47, "Cu": -2.16, "Ga": -2.19, "O": -1.53}, "mean_basin_volumes_Å3": {"Sc": 12.3, "Cu": 30.2, "Ga": 32.7, "O": 11.9}}, "structure": {"cell": {"a": 6.096, "b": 13.363, "c": 6.093}, "sites": [["Sc", "4c", 0, 0.0649, 0.25], ["Sc", "4c", 0, 0.4216, 0.25], ["Sc", "8d", 0.25, 0.25, 0], ["Cu", "4c", 0, 0.876, 0.25], ["Ga", "4c", 0, 0.6212, 0.25], ["O", "4c", 0, 0.2513, 0.25]], "relaxed_in": "r²SCAN", "starting_structure": "a calculated one from the Alexandria database"}, "ground_state": {"method": "r²SCAN", "program": "our DFT code", "energy_above_hull_meV_per_atom": 94, "magnetic_order": "none"}, "run_times": {"this_property": ["Our DFT code, r²SCAN single point with Bader charges (14 atoms, 420 k-points): 18 s on 16 vCPUs (Intel Xeon)."]}}